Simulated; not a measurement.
{"material": "amorphous As₃₀Ge₂₉Se₄₁", "nominal_atomic_percent": {"As": 30.0, "Ge": 29.0, "Se": 41.0}, "how_its_cells_were_made": "A learned potential (a NEP) cooled 6 melts of about 100 atoms (starting temperature 1200 K) at 0.7 K/ps, under 0.3 GPa, and another, PET-MAD, annealed them. VASP, in r²SCAN+rVV10 without spin, then relaxed each glass's atoms and volume at 0 K. The melts were cooled under a load, which was chosen to bring six trial glasses near their measured densities. So fast a quench leaves more disorder than a real glass has, and the composition may really crystallise or unmix.", "cells": 5, "density": {"method": "The volume that VASP's r²SCAN+rVV10 gave after the learned potential's quench.", "known_error": "It was about 4% under the measured density in 32 chalcogenide glasses and films.", "g_per_cm3": 4.59}, "thermal_conductivity": {"method": "Calculated by the harmonic theory of Allen and Feldman, in r²SCAN+rVV10 without spin, by our plane-wave PAW DFT code. That relaxed each cell's atoms again at its volume, to 0.003 eV/Å, and found its force constants by perturbation theory, at 300 eV and Γ. They were interpolated to 4×4×4 wavevectors, with the long-ranged forces of the Born charges. A mode's diffusivity sums its couplings to the others by the heat flux, and we gave that sum's delta function a Gaussian's standard deviation of 0.44 to 0.46 meV, which is four spacings of the lower half of the modes. The modes have Bose–Einstein statistics, and the structure is frozen at every temperature. Anharmonicity, the long free paths of sound waves, any electrons' heat and a film's interfaces are left out.", "known_error": "It usually reads low, and it failed its check on changes. For about 35 chalcogenide glasses and films at room temperature, it gave a median of about 0.75 of the measured value, and 0.6 to 1.15 for eight in ten. Most bulk selenides read about 0.7, as did Ge₂Sb₂Te₅, the best-measured film, while one laboratory's films and two Te-rich glasses mostly read high. It followed the changes among bulk Ge–Ga–Se glasses, but among like tellurides it did worse than assuming none. Other temperatures are unchecked, and many such glasses soften or crystallise below 600 K.", "numerical_tests": "In tests on about ten chalcogenide cells, another k-point moved the value at 300 K by up to 4%, and the recommended 500 eV by about 1% at most. Leaving out the Born charges' forces lowered it by 2 to 6%. VASP's force constants, with our own sum, gave 7% more in one cell. Twice the atoms moved GeSe₂'s by −1 ± 3%.", "at_300_k_w_per_m_k": 0.171, "its_standard_error_over_the_cells": 0.005, "by_cell_at_300_k_w_per_m_k": {"1": 0.178, "2": 0.165, "3": 0.155, "4": 0.184, "5": 0.175}, "thermal_diffusivity_at_300_k_mm2_per_s": 0.12, "by_temperature_w_per_m_k": {"100 K": 0.152, "150 K": 0.163, "200 K": 0.168, "250 K": 0.17, "300 K": 0.171, "400 K": 0.173, "500 K": 0.173, "600 K": 0.174}}, "minimum_thermal_conductivity": {"method": "Cahill and Pohl's formula, for comparison, with the speeds of sound from Voigt's averages of VASP's r²SCAN+rVV10 elastic constants. For those a learned potential proposed how the ions follow a strain.", "known_error": "It reads high. For about 35 chalcogenides, the value at 300 K was a median 1.3 times the measured one, and 1.1 to 2.1 for eight in ten. Such cells' Young's moduli average about 14% under the measured ones, so the speeds are probably a little low.", "longitudinal_and_transverse_speeds_km_per_s": [2.68, 1.5], "at_300_k_w_per_m_k": 0.34, "at_high_temperature_w_per_m_k": 0.35}, "thermodynamics": {"method": "Our harmonic sums over the same r²SCAN+rVV10 modes of our DFT code, at constant volume.", "known_error": "They weren't checked against measurements. They leave out anharmonicity, expansion, the glass transition and the configurational entropy.", "heat_capacity_j_per_g_k": {"100 K": 0.22, "150 K": 0.268, "200 K": 0.291, "250 K": 0.303, "300 K": 0.311, "400 K": 0.318, "500 K": 0.322, "600 K": 0.324}, "vibrational_entropy_at_300_k_j_per_k_and_mole_of_atoms": 38.8, "zero_point_energy_mev_per_atom": 28.3}, "vibrations": {"method": "Our sums over the same harmonic r²SCAN+rVV10 modes and Allen–Feldman diffusivities of our DFT code, with the cells pooled. A participation ratio is 1 where all atoms share a mode's energy equally.", "known_error": "They weren't checked against measurements. In four cells of various glasses, VASP's wavenumbers agreed within about 5 cm⁻¹ (root mean square). So small a cell describes the lowest band poorly, and overstates a localised mode's participation ratio.", "columns": ["per cent of the modes", "their mean diffusivity in mm²/s", "per cent of the conductivity at 300 K", "their mean participation ratio at Γ", "per cent of the infrared intensity at Γ, by the Born charges of every cell"], "by_wavenumber_per_cm": {"0 to 20": [1.3, 0.68, 7.6, 0.3, 0.5], "20 to 40": [6.5, 0.354, 20.1, 0.45, 0.9], "40 to 60": [9.1, 0.258, 20.5, 0.47, 1.6], "60 to 80": [10.2, 0.196, 17.4, 0.47, 2.5], "80 to 100": [10.1, 0.146, 12.8, 0.47, 3.7], "100 to 120": [8.4, 0.113, 8.2, 0.44, 3.4], "120 to 140": [5.9, 0.067, 3.3, 0.33, 3.0], "140 to 160": [2.8, 0.027, 0.6, 0.15, 3.4], "160 to 180": [4.3, 0.025, 0.9, 0.13, 6.0], "180 to 200": [5.5, 0.028, 1.3, 0.16, 7.7], "200 to 220": [6.4, 0.024, 1.2, 0.15, 11.0], "220 to 240": [8.2, 0.026, 1.7, 0.17, 15.8], "240 to 260": [8.4, 0.033, 2.2, 0.18, 16.9], "260 to 280": [6.8, 0.027, 1.4, 0.14, 12.0], "280 to 300": [4.9, 0.02, 0.7, 0.1, 8.8], "300 to 320": [1.2, 0.006, 0.1, 0.04, 2.6], "320 to 340": [0.1, 0.0, 0.0, 0.03, 0.2]}}, "dielectric_response": {"method": "Perturbation theory in r²SCAN+rVV10 by our DFT code, on one shifted k-point, with the ions' part from the harmonic modes at Γ. One soft mode can dominate that part in a cell, so these are medians over every cell.", "known_error": "These weren't checked against measurements, and defect levels in a quenched cell's gap can inflate them. In 99 chalcogenide cells the electronic constant was a median 6% above that of a method in VASP, and the static one 9%. In every cell, the program warned that the k-points may be too few for this response.", "electronic_dielectric_constant": 10.1, "static_dielectric_constant": 14.5, "mean_born_charges_e": {"As": 0.15, "Ge": 2.04, "Se": -1.56}}, "notes_on_the_results": {"remarks": ["One melt gave no relaxation. The relaxation stalled."]}, "run_times": ["r²SCAN+rVV10 relaxation, perturbation theory with a field and Allen–Feldman sums in our DFT code, 5 runs (100 atoms): 938 to 1,066 s each on 16 vCPUs (AMD EPYC)."]}